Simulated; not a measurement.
{"material": "amorphous Si₄₉Y₃₀B₂₁ oxide", "family": "silicate glasses and oxynitrides", "design": {"base": "Si", "second": "B", "second_percent": 21, "third": "Y", "third_percent": 30, "fourth": null, "fourth_percent": 0, "nitrogen": 0}, "nominal_atomic_percent": {"B": 7.65, "O": 63.57, "Si": 17.85, "Y": 10.93}, "method": "One cell of this glass, which learned potentials quenched from the melt and DFT then relaxed. One cell's values scatter about the glass's. Springs kept the hot anions from pairing. So fast a quench leaves more disorder than a real glass has, and the composition may really crystallise or unmix. VASP then calculated the cells in r²SCAN+rVV10 at one k-point, without spin. A learned potential proposes how the ions follow a strain or a field, and directions in which it slides are pinned. That can leave one cell's modulus a fifth too high. The moduli are Voigt's averages, an upper bound. Neighbours are counted within 1.32 times the cation's usual distance to its three nearest anions, and their means are over the cations. The mean bond length averages each kind of bond's median. The formation energy is from the elements' crystals and molecules, with no correction. The electrons' responses are plain r²SCAN's. The spectrum is of independent electrons on a finer mesh, with the empty bands raised by HSE06's shift. Tauc's line is fitted where α is 30,000 to 200,000 per cm, and no gap is given where it ends well below the cells' lowest transitions. The index is at 633 nm, from ε∞ in a finite field, with that spectrum's dispersion.", "check_against_measurements": {"summary": "Against measurements on dense films and bulk glasses of oxides and oxynitrides, this method's mean error, and its root-mean-square error in a change, were: density 1% low and 5% (45 cases); Young's modulus 18% low and 21% (29 cases); index 1% high and 3% (34 cases); dielectric constant κ 3% low and 37% (76 cases); Tauc gap 13% low and 23% (31 cases, and 1 with no value). Over amorphous materials of all sorts, they were 1% high and 2% for 50 bond lengths, and 1% high and 13% for 53 coordination numbers. No formation energy or thermal conductivity was compared.", "properties": {"density": {"bar": "met", "least_change_taken_as_resolved": "12%"}, "Young's modulus": {"bar": "missed, with an error in a change of 21% (23% among films), against a bar of 11% and 64% for predicting no change", "least_change_taken_as_resolved": "26%"}, "refractive index": {"bar": "missed, with an error in a change of 4.1% among films, against a bar of 3.5% and 19% for predicting no change", "least_change_taken_as_resolved": "7%"}, "dielectric constant κ": {"bar": "missed, with an error in a change of 37% (45% among films), against a bar of 15% and 90% for predicting no change", "least_change_taken_as_resolved": "57%"}, "Tauc gap": {"bar": "missed, with an error in a change of 23%, against a bar of 9% and 39% for predicting no change", "least_change_taken_as_resolved": "26%"}, "mean bond length": {"bar": "missed, with an error in a change of 2.7% among films, against a bar of 2% and 22% for predicting no change", "least_change_taken_as_resolved": "4%"}, "mean coordination number": {"bar": "missed, with an error in a change of 13% (15% among films), against a bar of 10% and 69% for predicting no change", "least_change_taken_as_resolved": "17%"}}}, "atoms_in_the_cell": {"B": 8, "O": 66, "Si": 18, "Y": 12}, "density_g_per_cm3": 3.296, "youngs_modulus_gpa": 82.34, "mean_coordination": 4.684, "mean_bond_length_angstrom": 1.9, "formation_energy_ev_per_atom": -3.184, "static_dielectric_constant": 7.233, "refractive_index": 1.658, "tauc_gap_ev": 6.791, "bulk_modulus_gpa": 65.698, "shear_modulus_gpa": 31.887, "electronic_dielectric_constant": 2.705, "hse06_gap_between_levels_at_gamma_ev": 6.215, "failures": [], "structure_from_the_learned_potential": {"cubic_cell_side_angstrom": 11.12, "positions_angstrom": {"B": [[5.664, 6.417, 9.481], [8.263, 3.095, 9.013], [8.059, 3.202, 1.2], [0.54, 10.201, 6.953], [1.526, 6.981, 5.125], [10.671, 6.339, 6.527], [8.547, 9.915, 2.263], [7.204, 5.381, 0.291]], "O": [[6.661, 9.931, 8.715], [1.977, 4.368, 8.436], [6.344, 7.794, 4.672], [6.476, 5.226, 3.818], [4.264, 3.162, 3.289], [7.184, 10.244, 2.391], [0.049, 10.363, 5.677], [9.421, 6.051, 3.593], [8.381, 1.943, 0.917], [0.629, 10.574, 0.244], [7.924, 9.174, 6.319], [9.439, 10.763, 1.694], [5.455, 7.508, 2.006], [7.564, 5.455, 6.233], [9.833, 9.006, 10.579], [7.885, 4.331, 8.533], [8.24, 6.92, 8.434], [5.744, 0.653, 10.164], [3.608, 7.684, 0.007], [7.217, 3.958, 0.419], [10.123, 7.548, 6.459], [2.092, 3.135, 1.781], [4.341, 1.558, 5.503], [8.495, 0.146, 9.08], [8.026, 6.174, 0.903], [3.152, 0.465, 10.938], [11.074, 1.966, 1.165], [0.862, 3.702, 10.618], [10.047, 5.276, 7.215], [8.613, 3.685, 2.413], [3.176, 5.478, 2.669], [5.7, 7.761, 9.455], [0.552, 1.214, 9.247], [8.938, 8.767, 2.905], [9.518, 2.789, 9.346], [6.195, 0.927, 7.38], [0.919, 7.729, 4.111], [5.082, 5.62, 8.566], [1.295, 8.509, 10.185], [3.106, 8.357, 2.501], [0.772, 2.336, 6.141], [5.997, 10.312, 4.892], [6.148, 5.688, 10.565], [0.63, 1.541, 3.72], [6.066, 1.285, 3.406], [4.593, 3.028, 7.734], [2.921, 7.363, 8.513], [4.143, 9.899, 9.266], [1.841, 5.976, 10.532], [1.907, 3.827, 4.29], [8.413, 0.275, 4.308], [7.202, 2.252, 9.19], [3.398, 0.718, 3.31], [3.555, 3.855, 10.569], [1.363, 10.15, 3.175], [0.54, 8.233, 1.543], [10.98, 9.814, 8.04], [6.39, 3.143, 5.742], [2.84, 7.048, 5.358], [0.807, 6.102, 5.952], [10.325, 3.589, 4.225], [4.77, 9.827, 0.804], [5.253, 8.728, 6.92], [1.901, 10.547, 7.064], [10.985, 4.589, 1.876], [4.872, 5.311, 5.717]], "Si": [[8.412, 5.589, 7.609], [4.539, 10.812, 10.647], [6.365, 4.758, 5.366], [4.298, 8.334, 1.296], [2.208, 4.482, 10.048], [1.496, 8.588, 2.807], [4.57, 1.683, 3.864], [0.134, 9.01, 0.162], [2.896, 3.979, 2.979], [6.899, 0.541, 8.872], [0.629, 3.428, 1.066], [6.909, 11.062, 3.788], [5.348, 9.02, 8.513], [6.415, 8.972, 5.754], [0.63, 2.901, 4.651], [2.465, 7.368, 10.032], [9.819, 4.655, 3.035], [5.409, 2.177, 6.661]], "Y": [[3.339, 5.675, 7.195], [7.549, 6.962, 2.838], [9.518, 1.497, 2.88], [8.887, 8.98, 8.516], [5.446, 3.632, 9.641], [9.65, 9.014, 4.963], [1.778, 10.623, 9.276], [4.514, 6.632, 3.918], [1.854, 0.689, 1.666], [0.246, 3.002, 8.199], [9.863, 0.765, 10.626], [1.96, 0.259, 5.035]]}}, "structure_relaxed_by_dft": {"cubic_cell_side_angstrom": 11.1, "positions_angstrom": {"B": [[5.679, 6.419, 9.437], [8.238, 3.089, 9.019], [8.03, 3.208, 1.209], [0.514, 10.191, 6.955], [1.529, 6.926, 5.112], [10.67, 6.312, 6.563], [8.568, 9.897, 2.256], [7.194, 5.388, 0.286]], "O": [[6.638, 9.916, 8.697], [1.966, 4.375, 8.414], [6.347, 7.76, 4.663], [6.504, 5.201, 3.778], [4.262, 3.164, 3.276], [7.182, 10.172, 2.371], [0.023, 10.319, 5.67], [9.413, 6.077, 3.63], [8.334, 1.942, 0.941], [0.604, 10.554, 0.231], [7.916, 9.144, 6.3], [9.44, 10.772, 1.697], [5.455, 7.471, 1.994], [7.582, 5.423, 6.199], [9.806, 8.915, 10.567], [7.853, 4.321, 8.532], [8.16, 6.906, 8.411], [5.733, 0.648, 10.159], [3.602, 7.661, 0.006], [7.191, 3.966, 0.421], [10.159, 7.545, 6.545], [2.084, 3.128, 1.778], [4.345, 1.56, 5.477], [8.475, 0.143, 9.075], [8.032, 6.176, 0.893], [3.142, 0.469, 10.942], [11.027, 1.988, 1.176], [0.844, 3.725, 10.609], [10.021, 5.253, 7.239], [8.613, 3.709, 2.407], [3.148, 5.481, 2.662], [5.675, 7.762, 9.431], [0.555, 1.261, 9.26], [8.974, 8.746, 2.894], [9.489, 2.795, 9.374], [6.178, 0.914, 7.361], [0.923, 7.683, 4.097], [5.124, 5.608, 8.515], [1.317, 8.529, 10.135], [3.111, 8.336, 2.503], [0.754, 2.342, 6.154], [5.973, 10.28, 4.859], [6.144, 5.702, 10.54], [0.615, 1.539, 3.725], [6.04, 1.26, 3.351], [4.594, 3.031, 7.71], [2.96, 7.338, 8.484], [4.121, 9.893, 9.25], [1.798, 6.0, 10.493], [1.908, 3.812, 4.289], [8.386, 0.26, 4.275], [7.172, 2.244, 9.172], [3.371, 0.715, 3.295], [3.546, 3.903, 10.547], [1.344, 10.112, 3.165], [0.564, 8.193, 1.514], [10.934, 9.847, 8.057], [6.419, 3.112, 5.717], [2.845, 6.993, 5.345], [0.796, 6.052, 5.94], [10.303, 3.6, 4.236], [4.771, 9.798, 0.806], [5.233, 8.727, 6.892], [1.883, 10.542, 7.054], [10.979, 4.616, 1.899], [4.893, 5.27, 5.682]], "Si": [[8.378, 5.57, 7.602], [4.524, 10.792, 10.64], [6.388, 4.724, 5.326], [4.294, 8.306, 1.294], [2.184, 4.505, 10.028], [1.495, 8.55, 2.795], [4.554, 1.675, 3.835], [0.139, 8.977, 0.141], [2.887, 3.973, 2.97], [6.879, 0.537, 8.859], [0.619, 3.445, 1.077], [6.885, 11.022, 3.746], [5.319, 9.013, 8.489], [6.405, 8.953, 5.733], [0.625, 2.899, 4.66], [2.469, 7.372, 9.994], [9.804, 4.678, 3.052], [5.409, 2.169, 6.635]], "Y": [[3.369, 5.633, 7.172], [7.548, 6.984, 2.818], [9.486, 1.52, 2.899], [8.87, 8.96, 8.513], [5.44, 3.644, 9.632], [9.661, 8.917, 4.958], [1.775, 10.657, 9.257], [4.521, 6.599, 3.897], [1.819, 0.687, 1.67], [0.223, 3.027, 8.198], [9.838, 0.79, 10.62], [1.948, 0.234, 5.02]]}}, "run_times": ["melt and quench on the learned potential PET-MAD-S 1.6 (with VASP's single points, to correct its pressure), 6 runs (96 to 104 atoms): 2,963 to 4,777 s each on 4 vCPUs (AMD EPYC, Intel Xeon).", "r²SCAN+rVV10 relaxation in VASP, 6 runs (96 to 104 atoms): 396 to 766 s each on 16 vCPUs (AMD EPYC).", "r²SCAN response to a field in VASP, 4 runs (96 to 104 atoms): 1,281 to 2,019 s each on 16 vCPUs (AMD EPYC).", "r²SCAN+rVV10 force constants in VASP, 4 runs (96 to 104 atoms): 467 to 802 s each on 16 vCPUs (AMD EPYC).", "r²SCAN+rVV10 elastic constants in VASP, 6 runs (96 to 104 atoms): 717 to 1,275 s each on 16 vCPUs (AMD EPYC).", "HSE06 levels in VASP, 4 runs (96 to 104 atoms): 206 to 394 s each on 16 vCPUs (AMD EPYC, Intel Xeon).", "r²SCAN optical spectrum in VASP, 4 runs (96 to 104 atoms): 670 to 805 s each on 16 vCPUs (AMD EPYC, Intel Xeon).", "r²SCAN response to a field in VASP (again, by damped steps, as the Born charges had missed their sum rule) (99 atoms): 2,436 s on 16 vCPUs (AMD EPYC)."]}